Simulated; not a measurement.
{"material": "Ru₂P on SiGe(001)", "family": "metallic compounds on silicon and germanium", "design": {"semiconductor": "SiGe", "face": "(001)", "contact": "Ru2P"}, "name": "Ru₂P on SiGe(001)", "semiconductor": "SiGe", "semiconductor_face": "(001)", "contact": "Ru2P", "contact_structure": "relaxed from COD 9009203", "contact_space_group": "Pnma", "spin": "none, so any magnetic order is left out", "terminating_element": null, "segregated_element": null, "method": "Periodic cells of alternating semiconductor and contact, each with two interfaces and its own orientation of the contact, which takes the strain. The learned potential PET-MAD chose each cell's endings and arrangement. Our DFT code then relaxed all but the semiconductor's middle in r²SCAN (PAW, 480 eV). A barrier joins r²SCAN's Fermi level to the bulk's HSE06 band edges through the electrostatic potential in that middle, with spin–orbit coupling in the valence edge. It and the interface energy are means of the cell's two interfaces. The interface energy is against the bulk semiconductor and the strained contact, whose strain energy is the learned potential's, at the chemical potentials given, which are in the middle of any range that is left free, and against the pure element for any added atoms. That with no reservoir has each cell at the potentials that favour it least, of those that the two crystals allow. A relaxation has settled once its forces are under 0.12 eV/Å and the next step promises under 0.03 eV, or once they are under 0.35 eV/Å and two steps have gained under 0.03 eV.", "check_against_measurements": {"summary": "This method failed its comparison with measurements on such contacts. Against published barriers of 12 compound contacts on Si and Ge, half of them sputtered nitrides and most with one reading, it was 0.30 eV off (root mean square). The difference between two contacts was 0.36 eV off, which is worse than the 0.26 eV of predicting none, and had the right sign in only 7 of 18 pairs that differ by 0.2 eV or more. Three of the nitrides, including the worst miss, had an amorphous layer at the interface, which the calculation lacks, but it fails without them too. SiGe and interface energies are unchecked. So these values are this method's, and aren't known to be a real contact's.", "properties": {}}, "notes": ["every interface is clean and at 0 K; the search lets the outer 3 to 4 Å of each crystal mix, which for a reactive metal can take up most or all of the contact, as that may be only 11 Å thick", "the search is short and can miss the lowest arrangement, and the barriers have no image lowering or band bending", "the k-mesh is shifted to leave out the zone's centre, so states at a band's very edge aren't sampled; a negative barrier means that the Fermi level lies in the band, and its size is rough", "VASP supplied the band edges' small steps from the k-mesh to the true extrema, and the spin–orbit shift", "SiGe is an ordered crystal, which stands for the alloy with equal parts"], "caution": "Some of these results are doubtful; see the notes after them.", "electron_barrier_eV": 0.65, "hole_barrier_eV": 0.39, "hse06_band_gap_eV": 1.03, "interface_energy_J_per_m2": 0.6, "interface_energy_with_no_reservoir_J_per_m2": 0.64, "values_are": "means over the cells", "cells_without_a_result": 0, "barrier_standard_error_eV": 0.1, "barrier_standard_error_is": "from the 0.14 eV by which such a contact's cells usually scatter", "chemical_potentials_against_the_elements_eV": {"Si": 0.01, "Ge": 0.01, "Ru": -0.33, "P": -0.67}, "cells": [{"contact_face": "(001)", "contact_strains_percent": [1.6, 0.6], "area_angstrom2": 92.2, "formula": "Ge48P40Ru81Si52", "electron_barrier_eV": 0.56, "hole_barrier_eV": 0.48, "interface_energy_J_per_m2": 0.48, "rough_electron_barriers_at_the_semiconductors_upper_and_lower_faces_from_the_field_in_its_middle_eV": [0.48, 0.63], "k_mesh": [4, 2, 1], "largest_force_eV_per_angstrom": 0.07, "relaxation_settled": true, "thickest_mixed_layer_angstrom": 0.5, "contact_atoms": 121, "contact_atoms_over_3.6_angstrom_from_the_semiconductors": 86, "structure_from_the_learned_potential": {"lattice_angstrom": [[7.841, 0.0, 0.0], [0.0, 11.762, 0.0], [-3.857, -1.086, 40.429]], "species": ["Ru", "Ru", "Ru", "Ru", "P", "P", "P", "P", "Ru", "Ru", "Ru", "Ru", "Ru", "Ru", "P", "P", "P", "Ru", "Ru", "Ru", "P", "Ru", "Ru", "Ru", "Si", "Si", "Si", "Ge", "Ru", "Si", "Ge", "Ge", "Ge", "Ge", "Ge", "Si", "Si", "Si", "Si", "Si", "Si", "Ge", "Ge", "Ge", "Ge", "Ge", "Ge", "Si", "Si", "Si", "Si", "Si", "Si", "Ge", "Ge", "Ge", "Ge", "Ge", "Ge", "Si", "Si", "Si", "Si", "Si", "Si", "Ge", "Ge", "Ge", "Ge", "Ge", "Ge", "Si", "Si", "Si", "Si", "Si", "Si", "Ge", "Ge", "Ge", "Ge", "Ge", "Ge", "Si", "Si", "Si", "Si", "Si", "Si", "Ge", "Ge", "Ge", "Ge", "Ge", "Ge", "Si", "Si", "Si", "Si", "Si", "Si", "Ge", "Ge", "Ge", "Ge", "Ge", "Ge", "Si", "Si", "Si", "Si", "Si", "Si", "Ge", "Ge", "Ge", "Ge", "Ge", "Ge", "Si", "Si", "Si", "Si", "Si", "Si", "Ru", "Ru", "Ru", "Ru", "P", "P", "P", "P", "Ru", "Ru", "Ru", "Ru", "Ru", "Ru", "Ru", "Ru", "P", "P", "P", "P", "Ru", "Ru", "Ru", "Ru", "Ru", "Ru", "Ru", "Ru", "P", "P", "P", "P", "Ru", "Ru", "Ru", "Ru", "Ru", "Ru", "Ru", "Ru", "P", "P", "P", "P", "Ru", "Ru", "Ru", "Ru", "Ru", "Ru", "Ru", "Ru", "P", "P", "P", "P", "Ru", "Ru", "Ru", "Ru", "Ru", "Ru", "Ru", "Ru", "P", "P", "P", "P", "Ru", "Ru", "Ru", "Ru", "Ru", "Ru", "Ru", "Ru", "P", "P", "P", "P", "Ru", "Ru", "Ru", "Ru", "Ru", "Ru", "Ru", "Ru", "P", "P", "P", "P", "Ru", "Ru", "Ru", "Ru"], "cartesian_positions_angstrom": [[5.814, 5.776, -15.132], [1.91, 5.803, -15.056], [5.773, 11.42, -14.896], [1.885, 11.348, -14.743], [7.739, 3.982, -14.836], [3.92, 4.091, -14.826], [3.863, 10.101, -14.521], [7.74, 10.159, -14.454], [3.892, 7.845, -14.445], [3.815, 1.85, -14.447], [7.828, 7.882, -14.4], [7.756, 1.73, -14.304], [1.889, 3.456, -13.358], [5.8, 3.478, -13.294], [5.714, 1.224, -13.221], [5.873, 6.917, -13.193], [1.915, 1.142, -13.075], [7.729, 5.519, -13.092], [5.863, 9.246, -13.017], [3.944, 5.579, -13.044], [1.895, 6.821, -13.02], [2.017, 9.146, -12.94], [3.932, 11.53, -12.537], [0.183, 11.273, -12.218], [3.766, 3.502, -11.846], [0.046, 3.502, -11.801], [7.841, 8.797, -11.747], [3.983, 8.37, -11.646], [1.876, 5.205, -11.271], [2.168, 10.591, -11.09], [5.836, 10.71, -11.056], [7.705, 6.504, -10.642], [3.888, 1.541, -10.466], [4.052, 6.13, -10.518], [7.822, 1.482, -10.447], [5.86, 1.825, -9.08], [1.937, 1.803, -9.046], [5.928, 5.959, -9.088], [1.944, 5.834, -9.039], [2.715, 9.889, -8.905], [5.154, 9.904, -8.872], [5.904, 3.893, -7.762], [2.002, 7.858, -7.722], [1.966, 3.843, -7.67], [5.837, 7.893, -7.669], [2.001, 11.736, -7.543], [5.826, 0.013, -7.536], [3.912, 0.028, -6.148], [3.95, 3.915, -6.292], [3.908, 7.823, -6.237], [-0.006, -0.031, -6.24], [-0.008, 3.91, -6.279], [0.006, 7.881, -6.313], [3.921, 1.96, -4.852], [3.921, 5.881, -4.852], [3.921, 9.802, -4.852], [0.0, 1.96, -4.852], [0.0, 5.881, -4.852], [0.0, 9.802, -4.852], [5.881, 9.802, -3.465], [5.881, 1.96, -3.465], [5.881, 5.881, -3.465], [1.96, 9.802, -3.465], [1.96, 1.96, -3.465], [1.96, 5.881, -3.465], [5.881, 0.0, -2.079], [5.881, 3.921, -2.079], [5.881, 7.841, -2.079], [1.96, 0.0, -2.079], [1.96, 3.921, -2.079], [1.96, 7.841, -2.079], [0.0, 7.841, -0.693], [0.0, 0.0, -0.693], [0.0, 3.921, -0.693], [3.921, 7.841, -0.693], [3.921, 0.0, -0.693], [3.921, 3.921, -0.693], [0.0, 9.802, 0.693], [0.0, 1.96, 0.693], [0.0, 5.881, 0.693], [3.921, 9.802, 0.693], [3.921, 1.96, 0.693], [3.921, 5.881, 0.693], [1.96, 5.881, 2.079], [1.96, 9.802, 2.079], [1.96, 1.96, 2.079], [5.881, 5.881, 2.079], [5.881, 9.802, 2.079], [5.881, 1.96, 2.079], [1.96, 7.841, 3.465], [1.96, 0.0, 3.465], [1.96, 3.921, 3.465], [5.881, 7.841, 3.465], [5.881, 0.0, 3.465], [5.881, 3.921, 3.465], [3.921, 3.921, 4.852], [3.921, 7.841, 4.852], [3.921, 0.0, 4.852], [7.841, 3.921, 4.852], [7.841, 7.841, 4.852], [7.841, 0.0, 4.852], [3.919, 5.868, 6.188], [3.921, 9.806, 6.19], [3.923, 1.969, 6.37], [7.84, 5.868, 6.188], [7.841, 9.806, 6.19], [7.843, 1.969, 6.37], [1.96, 9.819, 7.544], [5.88, 9.82, 7.544], [5.878, 5.868, 7.543], [1.958, 5.868, 7.543], [5.882, 1.982, 7.868], [1.962, 1.981, 7.867], [1.959, 7.852, 8.829], [5.88, 7.852, 8.829], [5.889, 11.61, 9.099], [1.968, 11.609, 9.099], [5.877, 4.084, 9.155], [1.956, 4.084, 9.155], [3.918, 7.551, 10.114], [-0.002, 7.551, 10.114], [3.914, 5.11, 10.446], [7.834, 5.11, 10.446], [3.925, 11.452, 10.554], [0.005, 11.452, 10.554], [5.891, 10.64, 11.73], [1.97, 10.64, 11.731], [1.952, 4.479, 11.753], [5.873, 4.479, 11.753], [3.911, 9.043, 12.0], [7.832, 9.042, 12.0], [7.832, 3.06, 12.12], [3.912, 3.061, 12.118], [3.909, 6.642, 12.321], [7.83, 6.642, 12.321], [3.918, 0.83, 12.524], [7.839, 0.83, 12.524], [5.865, 8.413, 13.287], [1.944, 8.412, 13.287], [1.953, 2.499, 13.499], [5.873, 2.499, 13.499], [1.948, 6.118, 13.477], [5.869, 6.118, 13.476], [5.876, 0.222, 13.601], [1.956, 0.222, 13.602], [3.911, 4.443, 13.928], [7.832, 4.442, 13.929], [7.82, 10.242, 13.999], [3.899, 10.242, 13.998], [7.83, 1.684, 15.27], [7.828, 7.59, 15.125], [3.91, 1.679, 15.275], [3.908, 7.589, 15.126], [1.947, 3.284, 15.573], [1.949, 9.154, 15.432], [5.868, 3.283, 15.573], [5.869, 9.152, 15.433], [1.948, 11.412, 15.771], [1.949, 5.562, 15.669], [5.867, 11.411, 15.768], [5.868, 5.561, 15.667], [7.828, 3.934, 16.795], [7.827, 9.773, 16.841], [3.909, 3.93, 16.794], [3.908, 9.777, 16.842], [7.828, 0.267, 17.04], [7.829, 6.218, 16.958], [3.908, 0.272, 17.059], [3.909, 6.216, 16.96], [1.952, 1.905, 17.373], [1.949, 7.748, 17.252], [5.865, 1.9, 17.37], [5.868, 7.745, 17.252], [1.949, 10.73, 18.711], [1.949, 4.835, 18.633], [5.864, 10.735, 18.713], [5.866, 4.843, 18.63], [7.831, 3.231, 18.937], [7.83, 9.137, 18.987], [3.902, 3.221, 18.933], [3.907, 9.131, 18.986], [7.828, 0.97, 19.166], [7.83, 6.858, 19.124], [3.906, 0.958, 19.194], [3.907, 6.854, 19.13], [1.947, 2.6, 20.232], [1.947, 8.5, 20.235], [5.865, 2.608, 20.216], [5.87, 8.498, 20.228], [1.935, 0.337, 20.566], [1.947, 6.229, 20.417], [5.878, 0.345, 20.566], [5.87, 6.229, 20.418], [7.832, 4.661, 20.701], [7.827, 10.529, 20.806], [3.911, 4.652, 20.7], [3.902, 10.525, 20.794], [7.802, 1.44, 21.947], [7.838, 7.493, 22.065], [3.915, 1.528, 22.066], [3.916, 7.51, 22.075], [1.961, 3.194, 22.379], [1.957, 9.081, 22.421], [5.87, 3.2, 22.362], [5.862, 9.075, 22.412], [1.951, 11.352, 22.732], [1.954, 5.491, 22.546], [5.848, 11.347, 22.712], [5.877, 5.496, 22.546], [7.829, 3.784, 23.49], [7.814, 9.639, 23.686], [3.925, 3.843, 23.523], [3.911, 9.647, 23.732], [7.815, 0.165, 23.836], [7.835, 6.064, 23.835], [3.905, 0.171, 23.918], [3.924, 6.107, 23.866], [2.008, 1.976, 24.348], [1.97, 7.644, 24.197], [5.805, 1.939, 24.303], [5.893, 7.639, 24.194]]}, "structure_relaxed_in_r2scan": {"lattice_angstrom": [[7.841, 0.0, 0.0], [0.0, 11.762, 0.0], [-3.896, -1.106, 40.443]], "species": ["Ru", "Ru", "Ru", "Ru", "P", "P", "P", "P", "Ru", "Ru", "Ru", "Ru", "Ru", "Ru", "P", "P", "P", "Ru", "Ru", "Ru", "P", "Ru", "Ru", "Ru", "Si", "Si", "Si", "Ge", "Ru", "Si", "Ge", "Ge", "Ge", "Ge", "Ge", "Si", "Si", "Si", "Si", "Si", "Si", "Ge", "Ge", "Ge", "Ge", "Ge", "Ge", "Si", "Si", "Si", "Si", "Si", "Si", "Ge", "Ge", "Ge", "Ge", "Ge", "Ge", "Si", "Si", "Si", "Si", "Si", "Si", "Ge", "Ge", "Ge", "Ge", "Ge", "Ge", "Si", "Si", "Si", "Si", "Si", "Si", "Ge", "Ge", "Ge", "Ge", "Ge", "Ge", "Si", "Si", "Si", "Si", "Si", "Si", "Ge", "Ge", "Ge", "Ge", "Ge", "Ge", "Si", "Si", "Si", "Si", "Si", "Si", "Ge", "Ge", "Ge", "Ge", "Ge", "Ge", "Si", "Si", "Si", "Si", "Si", "Si", "Ge", "Ge", "Ge", "Ge", "Ge", "Ge", "Si", "Si", "Si", "Si", "Si", "Si", "Ru", "Ru", "Ru", "Ru", "P", "P", "P", "P", "Ru", "Ru", "Ru", "Ru", "Ru", "Ru", "Ru", "Ru", "P", "P", "P", "P", "Ru", "Ru", "Ru", "Ru", "Ru", "Ru", "Ru", "Ru", "P", "P", "P", "P", "Ru", "Ru", "Ru", "Ru", "Ru", "Ru", "Ru", "Ru", "P", "P", "P", "P", "Ru", "Ru", "Ru", "Ru", "Ru", "Ru", "Ru", "Ru", "P", "P", "P", "P", "Ru", "Ru", "Ru", "Ru", "Ru", "Ru", "Ru", "Ru", "P", "P", "P", "P", "Ru", "Ru", "Ru", "Ru", "Ru", "Ru", "Ru", "Ru", "P", "P", "P", "P", "Ru", "Ru", "Ru", "Ru", "Ru", "Ru", "Ru", "Ru", "P", "P", "P", "P", "Ru", "Ru", "Ru", "Ru"], "cartesian_positions_angstrom": [[5.879, 5.93, -15.169], [1.946, 5.944, -15.092], [5.836, 11.455, -14.906], [1.93, 11.386, -14.852], [7.773, 3.986, -14.829], [3.999, 4.028, -14.827], [3.903, 10.152, -14.51], [7.797, 10.184, -14.457], [3.909, 7.869, -14.445], [3.901, 1.779, -14.372], [7.848, 7.884, -14.412], [7.825, 1.728, -14.309], [1.948, 3.469, -13.353], [5.874, 3.424, -13.216], [5.854, 1.17, -13.089], [5.892, 6.963, -13.185], [1.962, 1.167, -13.103], [7.779, 5.564, -13.116], [5.885, 9.275, -13.021], [3.978, 5.586, -13.106], [1.947, 6.903, -13.042], [1.99, 9.231, -12.964], [3.914, 11.472, -12.401], [0.066, 11.341, -12.175], [3.803, 3.537, -11.814], [0.109, 3.538, -11.782], [7.842, 8.85, -11.729], [3.958, 8.572, -11.592], [1.927, 5.287, -11.29], [2.076, 10.648, -11.063], [5.82, 10.679, -10.995], [7.737, 6.547, -10.66], [3.907, 1.562, -10.451], [4.083, 6.202, -10.608], [7.865, 1.532, -10.41], [5.878, 1.85, -9.064], [1.972, 1.828, -9.009], [5.94, 5.969, -9.116], [1.951, 5.8, -9.05], [2.683, 9.877, -8.889], [5.126, 9.888, -8.823], [5.905, 3.909, -7.76], [2.003, 7.83, -7.732], [1.964, 3.848, -7.652], [5.84, 7.877, -7.661], [1.997, 11.738, -7.529], [5.824, 0.028, -7.527], [3.91, 0.029, -6.142], [3.951, 3.92, -6.286], [3.906, 7.818, -6.234], [-0.007, -0.031, -6.226], [-0.009, 3.912, -6.273], [0.014, 7.873, -6.302], [3.921, 1.96, -4.852], [3.921, 5.881, -4.852], [3.921, 9.802, -4.852], [0.0, 1.96, -4.852], [0.0, 5.881, -4.852], [0.0, 9.802, -4.852], [5.881, 9.802, -3.465], [5.881, 1.96, -3.465], [5.881, 5.881, -3.465], [1.96, 9.802, -3.465], [1.96, 1.96, -3.465], [1.96, 5.881, -3.465], [5.881, 0.0, -2.079], [5.881, 3.921, -2.079], [5.881, 7.841, -2.079], [1.96, 0.0, -2.079], [1.96, 3.921, -2.079], [1.96, 7.841, -2.079], [0.0, 7.841, -0.693], [0.0, 0.0, -0.693], [0.0, 3.921, -0.693], [3.921, 7.841, -0.693], [3.921, 0.0, -0.693], [3.921, 3.921, -0.693], [0.0, 9.802, 0.693], [0.0, 1.96, 0.693], [0.0, 5.881, 0.693], [3.921, 9.802, 0.693], [3.921, 1.96, 0.693], [3.921, 5.881, 0.693], [1.96, 5.881, 2.079], [1.96, 9.802, 2.079], [1.96, 1.96, 2.079], [5.881, 5.881, 2.079], [5.881, 9.802, 2.079], [5.881, 1.96, 2.079], [1.96, 7.841, 3.465], [1.96, 0.0, 3.465], [1.96, 3.921, 3.465], [5.881, 7.841, 3.465], [5.881, 0.0, 3.465], [5.881, 3.921, 3.465], [3.921, 3.921, 4.852], [3.921, 7.841, 4.852], [3.921, 0.0, 4.852], [7.841, 3.921, 4.852], [7.841, 7.841, 4.852], [7.841, 0.0, 4.852], [3.919, 5.869, 6.192], [3.92, 9.81, 6.18], [3.921, 1.968, 6.372], [7.84, 5.869, 6.192], [7.84, 9.81, 6.18], [7.841, 1.968, 6.372], [1.959, 9.832, 7.518], [5.88, 9.832, 7.518], [5.879, 5.89, 7.54], [1.959, 5.889, 7.54], [5.88, 2.001, 7.865], [1.96, 2.001, 7.865], [1.959, 7.885, 8.825], [5.879, 7.885, 8.825], [5.88, 11.612, 9.086], [1.959, 11.612, 9.085], [5.881, 4.12, 9.159], [1.959, 4.12, 9.159], [3.919, 7.574, 10.086], [-0.002, 7.573, 10.086], [3.918, 5.151, 10.412], [7.839, 5.151, 10.412], [3.92, 11.5, 10.512], [-0.001, 11.5, 10.513], [5.881, 10.644, 11.72], [1.961, 10.644, 11.72], [1.957, 4.525, 11.735], [5.877, 4.524, 11.735], [3.916, 9.046, 11.987], [7.837, 9.047, 11.986], [7.838, 3.07, 12.141], [3.918, 3.07, 12.14], [3.917, 6.676, 12.316], [7.838, 6.677, 12.316], [3.918, 0.842, 12.497], [7.839, 0.842, 12.498], [5.876, 8.397, 13.304], [1.956, 8.398, 13.305], [1.957, 2.525, 13.45], [5.878, 2.524, 13.45], [1.956, 6.12, 13.496], [5.877, 6.12, 13.495], [5.879, 0.242, 13.571], [1.959, 0.243, 13.57], [3.918, 4.48, 13.939], [7.838, 4.48, 13.94], [7.835, 10.248, 13.973], [3.915, 10.248, 13.974], [7.836, 1.727, 15.285], [7.836, 7.542, 15.094], [3.916, 1.726, 15.286], [3.915, 7.545, 15.095], [1.956, 3.262, 15.551], [1.954, 9.171, 15.422], [5.876, 3.263, 15.55], [5.877, 9.171, 15.421], [1.955, 11.435, 15.737], [1.956, 5.545, 15.696], [5.875, 11.435, 15.738], [5.875, 5.547, 15.695], [7.837, 3.945, 16.803], [7.835, 9.812, 16.802], [3.917, 3.943, 16.805], [3.914, 9.814, 16.803], [7.836, 0.308, 17.051], [7.835, 6.235, 16.964], [3.915, 0.311, 17.057], [3.916, 6.234, 16.962], [1.955, 1.892, 17.359], [1.954, 7.778, 17.235], [5.876, 1.891, 17.355], [5.875, 7.78, 17.236], [1.955, 10.756, 18.707], [1.954, 4.859, 18.639], [5.87, 10.753, 18.713], [5.876, 4.863, 18.637], [7.842, 3.26, 18.961], [7.836, 9.164, 18.961], [3.899, 3.258, 18.963], [3.909, 9.165, 18.964], [7.83, 0.989, 19.201], [7.836, 6.888, 19.129], [3.913, 0.983, 19.208], [3.914, 6.888, 19.124], [1.952, 2.615, 20.251], [1.954, 8.517, 20.243], [5.869, 2.644, 20.227], [5.87, 8.507, 20.24], [1.947, 0.339, 20.579], [1.956, 6.242, 20.42], [5.878, 0.359, 20.576], [5.876, 6.233, 20.429], [7.836, 4.692, 20.728], [7.834, 10.512, 20.808], [3.916, 4.7, 20.726], [3.909, 10.532, 20.8], [7.743, 1.392, 22.006], [7.844, 7.426, 22.058], [3.94, 1.439, 22.071], [3.927, 7.431, 22.066], [1.976, 3.165, 22.411], [1.956, 9.051, 22.438], [5.901, 3.155, 22.401], [5.862, 9.03, 22.433], [1.937, 11.318, 22.738], [1.967, 5.467, 22.543], [5.854, 11.287, 22.713], [5.89, 5.464, 22.557], [7.854, 3.78, 23.523], [7.825, 9.597, 23.675], [3.945, 3.806, 23.536], [3.906, 9.598, 23.715], [7.821, 0.127, 23.905], [7.841, 6.048, 23.862], [3.899, 0.127, 23.944], [3.937, 6.068, 23.883], [2.027, 1.991, 24.388], [1.969, 7.612, 24.248], [5.877, 1.872, 24.314], [5.89, 7.615, 24.248]]}}, {"contact_face": "(011)", "contact_strains_percent": [0.6, -1.8], "area_angstrom2": 92.2, "formula": "Ge54P36Ru70Si60", "electron_barrier_eV": 0.73, "hole_barrier_eV": 0.3, "interface_energy_J_per_m2": 0.72, "k_mesh": [4, 2, 1], "largest_force_eV_per_angstrom": 0.097, "relaxation_settled": true, "thickest_mixed_layer_angstrom": 2.0, "contact_atoms": 106, "contact_atoms_over_3.6_angstrom_from_the_semiconductors": 70, "structure_from_the_learned_potential": {"lattice_angstrom": [[7.841, 0.0, 0.0], [0.0, 11.762, 0.0], [1.667, -4.631, 41.684]], "species": ["Ru", "Ru", "Ru", "Ru", "Ru", "Ru", "Ru", "Ru", "P", "P", "P", "P", "Ru", "Ru", "P", "P", "P", "P", "Ru", "Ru", "Ru", "Ru", "Ru", "Ru", "Si", "Si", "Si", "Si", "Si", "Ge", "Si", "Ru", "Ge", "Ge", "Ge", "Ge", "Ge", "Ru", "Si", "Si", "Si", "Si", "Si", "Si", "Ge", "Ge", "Ge", "Ge", "Ge", "Ge", "Si", "Si", "Si", "Si", "Si", "Si", "Ge", "Ge", "Ge", "Ge", "Ge", "Ge", "Si", "Si", "Si", "Si", "Si", "Si", "Ge", "Ge", "Ge", "Ge", "Ge", "Ge", "Si", "Si", "Si", "Si", "Si", "Si", "Ge", "Ge", "Ge", "Ge", "Ge", "Ge", "Si", "Si", "Si", "Si", "Si", "Si", "Ge", "Ge", "Ge", "Ge", "Ge", "Ge", "Si", "Si", "Si", "Si", "Si", "Si", "Ge", "Ge", "Ge", "Ge", "Ge", "Ge", "Si", "Si", "Si", "Si", "Si", "Si", "Ge", "Ge", "Ge", "Ge", "Ge", "Ge", "Si", "Si", "Si", "Si", "Si", "Si", "Ge", "Ge", "Ge", "Ge", "Ge", "Ge", "Si", "Si", "Ru", "Si", "Si", "Si", "Si", "Ru", "Ru", "Ru", "P", "P", "P", "P", "Ru", "Ru", "Ru", "Ru", "Ru", "Ru", "Ru", "Ru", "Ru", "Ru", "P", "Ru", "P", "P", "P", "Ru", "P", "P", "P", "P", "Ru", "Ru", "Ru", "Ru", "Ru", "Ru", "Ru", "Ru", "Ru", "Ru", "Ru", "Ru", "Ru", "Ru", "Ru", "Ru", "P", "P", "P", "P", "P", "P", "P", "P", "Ru", "Ru", "Ru", "Ru", "Ru", "Ru", "Ru", "Ru", "Ru", "Ru", "Ru", "Ru", "Ru", "Ru", "Ru", "Ru", "P", "P", "P", "P", "P", "P", "P", "P", "Ru", "Ru", "Ru", "Ru"], "cartesian_positions_angstrom": [[2.299, 3.67, -16.197], [6.264, 0.316, -16.043], [6.313, 6.319, -16.017], [2.389, 9.428, -15.934], [1.326, 6.488, -15.7], [5.229, 9.2, -15.679], [3.922, 5.414, -14.814], [7.844, 10.284, -14.719], [3.624, 1.963, -14.663], [7.687, 1.863, -14.676], [7.583, 7.936, -14.728], [3.638, 7.725, -14.733], [7.829, 4.202, -14.643], [3.956, 11.432, -14.461], [6.037, 5.298, -13.825], [2.117, 10.32, -13.744], [1.685, 5.564, -13.655], [5.717, 9.994, -13.615], [5.304, 3.186, -13.578], [5.634, 7.524, -13.51], [1.712, 8.089, -13.477], [1.419, 0.726, -13.408], [2.42, 3.414, -13.425], [6.353, 0.451, -13.195], [4.185, 0.057, -12.044], [7.652, 7.603, -11.949], [3.726, 7.829, -11.929], [0.2, 11.503, -11.704], [3.948, 3.834, -11.734], [6.539, 2.41, -11.704], [1.526, 2.319, -11.561], [2.368, 0.233, -10.547], [3.935, 9.771, -10.51], [3.889, 5.892, -10.462], [7.796, 5.716, -10.452], [7.768, 9.5, -10.401], [4.029, 2.082, -10.054], [0.039, 3.251, -9.983], [1.95, 9.722, -9.129], [1.931, 5.866, -9.066], [5.845, 5.91, -9.043], [1.761, 1.981, -9.03], [5.829, 9.79, -9.04], [6.137, 2.008, -8.941], [1.958, 11.698, -7.699], [1.932, 3.953, -7.607], [5.864, 7.853, -7.626], [1.978, 7.816, -7.636], [5.926, 11.749, -7.647], [5.874, 3.98, -7.586], [3.927, 0.006, -6.291], [3.905, 3.915, -6.237], [3.919, 7.84, -6.232], [0.022, -0.016, -6.256], [-0.014, 3.936, -6.214], [0.002, 7.845, -6.258], [3.921, 1.96, -4.852], [3.921, 5.881, -4.852], [3.921, 9.802, -4.852], [0.0, 1.96, -4.852], [0.0, 5.881, -4.852], [0.0, 9.802, -4.852], [5.881, 9.802, -3.465], [5.881, 1.96, -3.465], [5.881, 5.881, -3.465], [1.96, 9.802, -3.465], [1.96, 1.96, -3.465], [1.96, 5.881, -3.465], [5.881, 0.0, -2.079], [5.881, 3.921, -2.079], [5.881, 7.841, -2.079], [1.96, 0.0, -2.079], [1.96, 3.921, -2.079], [1.96, 7.841, -2.079], [0.0, 7.841, -0.693], [0.0, 0.0, -0.693], [0.0, 3.921, -0.693], [3.921, 7.841, -0.693], [3.921, 0.0, -0.693], [3.921, 3.921, -0.693], [0.0, 9.802, 0.693], [0.0, 1.96, 0.693], [0.0, 5.881, 0.693], [3.921, 9.802, 0.693], [3.921, 1.96, 0.693], [3.921, 5.881, 0.693], [1.96, 5.881, 2.079], [1.96, 9.802, 2.079], [1.96, 1.96, 2.079], [5.881, 5.881, 2.079], [5.881, 9.802, 2.079], [5.881, 1.96, 2.079], [1.96, 7.841, 3.465], [1.96, 0.0, 3.465], [1.96, 3.921, 3.465], [5.881, 7.841, 3.465], [5.881, 0.0, 3.465], [5.881, 3.921, 3.465], [3.921, 3.921, 4.852], [3.921, 7.841, 4.852], [3.921, 0.0, 4.852], [7.841, 3.921, 4.852], [7.841, 7.841, 4.852], [7.841, 0.0, 4.852], [3.929, 5.883, 6.226], [3.93, 9.813, 6.252], [3.922, 1.941, 6.262], [7.836, 5.887, 6.233], [7.82, 9.806, 6.239], [7.847, 1.947, 6.255], [1.966, 5.903, 7.594], [1.942, 9.816, 7.602], [5.877, 5.891, 7.629], [1.959, 1.929, 7.667], [5.889, 1.901, 7.66], [5.883, 9.819, 7.677], [1.999, 3.95, 8.968], [5.914, 3.896, 8.972], [1.96, 7.867, 8.972], [5.87, 7.843, 9.042], [1.907, 11.704, 9.074], [5.884, 11.746, 9.163], [3.965, 3.959, 10.35], [0.04, 3.934, 10.347], [0.027, 7.83, 10.379], [3.876, 7.9, 10.416], [3.84, 11.67, 10.497], [0.018, 11.69, 10.625], [3.591, 1.989, 11.681], [4.07, 5.934, 11.749], [0.075, 5.871, 11.751], [0.197, 2.055, 11.828], [7.7, 9.619, 11.948], [3.81, 9.731, 11.97], [2.101, 5.647, 13.242], [6.091, 4.126, 13.363], [6.019, 6.466, 13.385], [1.943, 2.837, 13.511], [5.103, 1.986, 13.575], [5.891, 8.975, 13.6], [1.566, 9.247, 13.64], [7.509, 2.342, 14.242], [3.756, 9.775, 14.438], [3.84, 3.899, 14.577], [3.857, 0.258, 14.564], [7.797, 0.088, 14.587], [4.099, 6.296, 14.625], [0.003, 6.389, 14.67], [2.08, 7.381, 15.027], [1.328, 4.613, 15.418], [6.236, 10.533, 15.476], [2.344, 1.672, 15.485], [6.328, 4.712, 15.592], [1.234, 10.309, 15.748], [5.402, 7.904, 15.79], [5.129, 1.806, 15.979], [7.71, 0.902, 16.737], [3.817, 5.542, 16.787], [3.612, 9.031, 16.762], [3.734, 11.328, 16.803], [7.544, 3.202, 16.797], [7.476, 9.022, 16.828], [3.548, 3.256, 16.854], [7.767, 6.717, 16.882], [1.94, 6.176, 17.91], [1.879, 0.352, 17.884], [5.822, 6.098, 17.899], [5.84, 0.177, 17.852], [5.595, 3.78, 18.021], [5.584, 9.653, 18.016], [1.617, 2.688, 17.985], [1.755, 8.463, 17.948], [0.271, 4.932, 18.952], [0.285, 10.684, 18.797], [4.205, 7.44, 18.86], [4.218, 1.532, 18.759], [6.991, 1.774, 19.413], [7.035, 7.683, 19.424], [3.078, 4.665, 19.419], [3.099, 10.502, 19.402], [5.624, 5.486, 20.219], [5.642, 11.356, 20.205], [1.714, 6.852, 20.244], [1.684, 0.925, 20.188], [1.503, 3.215, 20.28], [1.508, 9.112, 20.234], [5.44, 3.206, 20.302], [5.435, 9.081, 20.303], [3.788, 6.224, 21.305], [3.764, 0.294, 21.228], [7.682, 6.106, 21.256], [7.709, 0.202, 21.291], [7.47, 3.816, 21.385], [7.499, 9.698, 21.387], [3.553, 2.572, 21.325], [3.567, 8.49, 21.405], [2.209, 4.799, 22.14], [2.187, 10.652, 22.147], [6.112, 7.53, 22.176], [6.124, 1.604, 22.135], [1.046, 1.896, 22.804], [1.044, 7.694, 22.848], [4.981, 4.528, 22.765], [4.983, 10.48, 22.834], [7.483, 5.54, 23.556], [7.57, 11.405, 23.557], [3.625, 6.766, 23.585], [3.534, 0.891, 23.523], [3.369, 3.173, 23.627], [3.409, 9.063, 23.755], [7.3, 3.259, 23.688], [7.295, 9.106, 23.761], [5.63, 6.186, 24.746], [5.679, 0.268, 24.611], [1.741, 6.197, 24.688], [1.719, 0.19, 24.77], [1.542, 3.928, 24.73], [1.51, 9.671, 24.775], [5.42, 2.526, 24.703], [5.426, 8.455, 24.833]]}, "structure_relaxed_in_r2scan": {"lattice_angstrom": [[7.841, 0.0, 0.0], [0.0, 11.762, 0.0], [1.607, -4.659, 41.694]], "species": ["Ru", "Ru", "Ru", "Ru", "Ru", "Ru", "Ru", "Ru", "P", "P", "P", "P", "Ru", "Ru", "P", "P", "P", "P", "Ru", "Ru", "Ru", "Ru", "Ru", "Ru", "Si", "Si", "Si", "Si", "Si", "Ge", "Si", "Ru", "Ge", "Ge", "Ge", "Ge", "Ge", "Ru", "Si", "Si", "Si", "Si", "Si", "Si", "Ge", "Ge", "Ge", "Ge", "Ge", "Ge", "Si", "Si", "Si", "Si", "Si", "Si", "Ge", "Ge", "Ge", "Ge", "Ge", "Ge", "Si", "Si", "Si", "Si", "Si", "Si", "Ge", "Ge", "Ge", "Ge", "Ge", "Ge", "Si", "Si", "Si", "Si", "Si", "Si", "Ge", "Ge", "Ge", "Ge", "Ge", "Ge", "Si", "Si", "Si", "Si", "Si", "Si", "Ge", "Ge", "Ge", "Ge", "Ge", "Ge", "Si", "Si", "Si", "Si", "Si", "Si", "Ge", "Ge", "Ge", "Ge", "Ge", "Ge", "Si", "Si", "Si", "Si", "Si", "Si", "Ge", "Ge", "Ge", "Ge", "Ge", "Ge", "Si", "Si", "Si", "Si", "Si", "Si", "Ge", "Ge", "Ge", "Ge", "Ge", "Ge", "Si", "Si", "Ru", "Si", "Si", "Si", "Si", "Ru", "Ru", "Ru", "P", "P", "P", "P", "Ru", "Ru", "Ru", "Ru", "Ru", "Ru", "Ru", "Ru", "Ru", "Ru", "P", "Ru", "P", "P", "P", "Ru", "P", "P", "P", "P", "Ru", "Ru", "Ru", "Ru", "Ru", "Ru", "Ru", "Ru", "Ru", "Ru", "Ru", "Ru", "Ru", "Ru", "Ru", "Ru", "P", "P", "P", "P", "P", "P", "P", "P", "Ru", "Ru", "Ru", "Ru", "Ru", "Ru", "Ru", "Ru", "Ru", "Ru", "Ru", "Ru", "Ru", "Ru", "Ru", "Ru", "P", "P", "P", "P", "P", "P", "P", "P", "Ru", "Ru", "Ru", "Ru"], "cartesian_positions_angstrom": [[2.338, 3.681, -16.218], [6.288, 0.272, -16.125], [6.331, 6.316, -16.046], [2.424, 9.488, -15.995], [1.365, 6.496, -15.72], [5.252, 9.213, -15.714], [3.93, 5.495, -14.814], [7.875, 10.252, -14.756], [3.625, 1.961, -14.65], [7.666, 1.91, -14.674], [7.581, 7.94, -14.769], [3.628, 7.771, -14.766], [7.829, 4.249, -14.657], [3.965, 11.429, -14.486], [6.054, 5.337, -13.791], [2.116, 10.334, -13.752], [1.655, 5.574, -13.666], [5.715, 10.03, -13.65], [5.308, 3.232, -13.602], [5.623, 7.573, -13.528], [1.706, 8.1, -13.499], [1.417, 0.754, -13.442], [2.426, 3.446, -13.437], [6.382, 0.457, -13.224], [4.193, -0.046, -12.084], [7.643, 7.608, -11.963], [3.709, 7.834, -11.936], [0.229, 11.519, -11.752], [3.943, 3.852, -11.717], [6.322, 2.301, -11.617], [1.469, 2.306, -11.597], [2.392, 0.229, -10.558], [3.967, 9.759, -10.496], [3.892, 5.921, -10.461], [7.8, 5.781, -10.418], [7.856, 9.514, -10.406], [3.979, 2.115, -10.027], [-0.028, 3.26, -10.056], [2.002, 9.717, -9.082], [1.938, 5.863, -9.057], [5.848, 5.932, -9.044], [1.582, 1.925, -9.045], [5.884, 9.808, -9.045], [6.117, 2.002, -8.936], [1.943, 11.716, -7.677], [1.939, 3.912, -7.647], [5.879, 7.868, -7.626], [1.993, 7.809, -7.62], [5.931, 11.757, -7.643], [5.874, 3.994, -7.6], [3.93, 0.01, -6.286], [3.903, 3.909, -6.24], [3.935, 7.841, -6.23], [0.007, -0.023, -6.235], [-0.001, 3.933, -6.222], [0.01, 7.843, -6.251], [3.921, 1.96, -4.852], [3.921, 5.881, -4.852], [3.921, 9.802, -4.852], [0.0, 1.96, -4.852], [0.0, 5.881, -4.852], [0.0, 9.802, -4.852], [5.881, 9.802, -3.465], [5.881, 1.96, -3.465], [5.881, 5.881, -3.465], [1.96, 9.802, -3.465], [1.96, 1.96, -3.465], [1.96, 5.881, -3.465], [5.881, 0.0, -2.079], [5.881, 3.921, -2.079], [5.881, 7.841, -2.079], [1.96, 0.0, -2.079], [1.96, 3.921, -2.079], [1.96, 7.841, -2.079], [0.0, 7.841, -0.693], [0.0, 0.0, -0.693], [0.0, 3.921, -0.693], [3.921, 7.841, -0.693], [3.921, 0.0, -0.693], [3.921, 3.921, -0.693], [0.0, 9.802, 0.693], [0.0, 1.96, 0.693], [0.0, 5.881, 0.693], [3.921, 9.802, 0.693], [3.921, 1.96, 0.693], [3.921, 5.881, 0.693], [1.96, 5.881, 2.079], [1.96, 9.802, 2.079], [1.96, 1.96, 2.079], [5.881, 5.881, 2.079], [5.881, 9.802, 2.079], [5.881, 1.96, 2.079], [1.96, 7.841, 3.465], [1.96, 0.0, 3.465], [1.96, 3.921, 3.465], [5.881, 7.841, 3.465], [5.881, 0.0, 3.465], [5.881, 3.921, 3.465], [3.921, 3.921, 4.852], [3.921, 7.841, 4.852], [3.921, 0.0, 4.852], [7.841, 3.921, 4.852], [7.841, 7.841, 4.852], [7.841, 0.0, 4.852], [3.933, 5.883, 6.228], [3.94, 9.815, 6.254], [3.93, 1.943, 6.26], [7.837, 5.889, 6.233], [7.824, 9.811, 6.233], [7.851, 1.949, 6.255], [1.968, 5.913, 7.589], [1.949, 9.823, 7.589], [5.882, 5.892, 7.631], [1.969, 1.954, 7.658], [5.898, 1.917, 7.665], [5.897, 9.813, 7.68], [2.018, 3.967, 8.972], [5.921, 3.905, 8.987], [1.961, 7.883, 8.957], [5.891, 7.843, 9.05], [1.907, 11.725, 9.044], [5.889, 11.75, 9.156], [3.976, 4.028, 10.37], [0.064, 3.949, 10.346], [0.054, 7.792, 10.388], [3.877, 7.905, 10.383], [3.83, 11.717, 10.477], [0.036, 11.672, 10.605], [3.638, 2.039, 11.674], [4.128, 5.996, 11.768], [0.15, 5.848, 11.793], [0.19, 2.041, 11.79], [7.761, 9.598, 11.954], [3.772, 9.768, 11.929], [2.205, 5.607, 13.262], [6.097, 4.175, 13.371], [6.108, 6.499, 13.392], [1.986, 2.833, 13.509], [5.172, 2.007, 13.569], [5.913, 8.971, 13.615], [1.597, 9.184, 13.672], [7.535, 2.377, 14.17], [3.781, 9.857, 14.361], [3.846, 3.91, 14.556], [3.889, 0.305, 14.539], [7.835, 0.101, 14.566], [4.194, 6.254, 14.63], [0.096, 6.369, 14.683], [2.193, 7.342, 15.046], [1.334, 4.62, 15.606], [6.236, 10.58, 15.477], [2.345, 1.64, 15.483], [6.328, 4.735, 15.593], [1.25, 10.312, 15.734], [5.356, 7.945, 15.809], [5.182, 1.784, 15.965], [7.714, 0.889, 16.723], [3.809, 5.451, 16.777], [3.574, 9.059, 16.753], [3.719, 11.326, 16.768], [7.512, 3.191, 16.804], [7.46, 9.03, 16.833], [3.564, 3.185, 16.862], [7.731, 6.729, 16.87], [1.922, 6.155, 17.857], [1.864, 0.343, 17.858], [5.817, 6.079, 17.889], [5.817, 0.203, 17.841], [5.599, 3.759, 18.04], [5.565, 9.674, 18.007], [1.616, 2.677, 17.977], [1.741, 8.449, 17.933], [0.262, 4.91, 18.924], [0.266, 10.71, 18.795], [4.205, 7.394, 18.845], [4.173, 1.489, 18.784], [6.966, 1.743, 19.423], [7.012, 7.685, 19.434], [3.079, 4.65, 19.412], [3.08, 10.497, 19.384], [5.616, 5.471, 20.219], [5.61, 11.342, 20.213], [1.702, 6.842, 20.207], [1.662, 0.937, 20.16], [1.469, 3.235, 20.274], [1.472, 9.108, 20.211], [5.4, 3.176, 20.307], [5.407, 9.062, 20.286], [3.766, 6.22, 21.281], [3.716, 0.285, 21.212], [7.663, 6.114, 21.243], [7.682, 0.201, 21.278], [7.424, 3.8, 21.379], [7.472, 9.683, 21.4], [3.491, 2.585, 21.334], [3.533, 8.5, 21.386], [2.156, 4.865, 22.152], [2.148, 10.642, 22.162], [6.07, 7.528, 22.194], [6.07, 1.568, 22.148], [1.014, 1.826, 22.817], [1.036, 7.684, 22.836], [4.945, 4.556, 22.778], [4.961, 10.445, 22.828], [7.476, 5.522, 23.537], [7.516, 11.377, 23.535], [3.604, 6.799, 23.544], [3.536, 0.879, 23.501], [3.354, 3.165, 23.624], [3.351, 9.093, 23.784], [7.286, 3.233, 23.677], [7.268, 9.055, 23.785], [5.628, 6.205, 24.716], [5.66, 0.244, 24.654], [1.761, 6.172, 24.691], [1.701, 0.18, 24.746], [1.508, 3.902, 24.683], [1.434, 9.673, 24.785], [5.388, 2.509, 24.677], [5.374, 8.468, 24.839]]}}], "notes_on_the_results": {"notes": ["in 1 of its 2 cells the two crystals have mixed, so the interface isn't abrupt: the barrier there is that of the mixed layer found, and not of the contact's own crystal and face, and the interface energy includes the heat of that reaction, as far as this thin cell and short search let it go", "the search could add or remove atoms at the chemical potentials given, as if from a reservoir, and the interface energy includes what that gained; had the two crystals been their only source, with pure elements left over, the same cells would give 0.64 J/m², or less if those elements reacted in turn"]}, "run_times": ["structure search with the learned potential PET-MAD, 3 runs (153 to 221 atoms): 815 to 2,279 s each on 16 vCPUs (AMD EPYC).", "r²SCAN relaxation in our DFT code, 2 runs (220 to 221 atoms): 472 to 748 s each on 16 vCPUs (Intel Xeon).", "r²SCAN single point in our DFT code (221 atoms): 548 s on 60 vCPUs (AMD EPYC).", "r²SCAN single point in our DFT code (220 atoms): 116 s on 60 vCPUs (AMD EPYC)."]}